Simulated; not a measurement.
{"formula": "Ta4CoAl", "space_group": "P4/mcc", "property": "Bader charges", "method": {"name": "r²SCAN, with Bader's analysis of the density", "program": "our DFT code", "known_error": "In our tests on over 100 crystals, our DFT code's and VASP's mean charges of an element differed by 0.01 e in the median, and by about 0.3 e at most, in perchlorates, where our DFT code's match a calculation with all the electrons."}, "notes": ["A Bader charge is not an oxidation state: in a salt it's usually smaller, and in an alloy it also counts how the atoms share the space.", "Our own script averages the atoms' charges, and gives any maximum of the density on a bond between two like atoms of a non-metal or metalloid to those atoms.", "Electrons between the atoms, as in an electride, count as an atom's unless the density has a maximum there.", "The values leave out spin–orbit coupling.", "The remaining notes are on the crystal's structure and ground state.", "r²SCAN puts the magnetic metals Cr, Fe and Co too low in energy beside many of their compounds, so one that has been made can seem unstable, most of all where that element is among its competing phases."], "caution": "Some of these results are doubtful; see the notes after them.", "structure": {"cell": {"a": 6.25, "c": 5.023}, "sites": [["Ta", "8m", 0.144, 0.3282, 0], ["Co", "2a", 0, 0, 0.25], ["Al", "2c", 0.5, 0.5, 0.25]], "relaxed_in": "r²SCAN", "starting_structure": "a calculated one from the Alexandria database"}, "values": {"mean_charges_e": {"Ta": 0.5, "Co": -1.47, "Al": null}, "mean_basin_volumes_Å3": {"Ta": 17.2, "Co": 14.3, "Al": 13.7}, "electrons_outside_the_atoms_per_formula_unit": null}, "ground_state": {"method": "r²SCAN", "program": "our DFT code", "energy_above_hull_meV_per_atom": 53, "magnetic_order": "none"}, "notes_on_the_results": {"notes": ["The density has maxima away from the nuclei, whose 0.35 electrons per formula unit belong to no atom.", "Some are so faint that a small change of the density could remove them. Al has −0.18 e with them and about −0.53 without, so its charge is not settled."]}, "run_times": {"this_property": ["Our DFT code, r²SCAN single point with Bader charges (12 atoms, 432 k-points): 79 s on 4 vCPUs (AMD EPYC)."]}}